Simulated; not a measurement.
{"formula": "Sr2RhPt3Bi4", "space_group": "P-4m2", "property": "electric field gradients and quadrupole couplings", "method": {"name": "r²SCAN+rVV10", "program": "dft", "known_error": "These runs use's own PAW data, which differ from the ground state's."}, "notes": ["Spin–orbit coupling is left out, which can move the gradients at and beside Pt and Bi. In our tests it moved some heavy elements' by next to nothing, and Bi's in Bi₂Se₃ by over half."], "values": {"sites": {"Sr": {"Vzz_1e21_V_per_m2": 0.31, "asymmetry": 0.1, "isotope": "87Sr", "quadrupole_coupling_size_MHz": 2.31, "highest_NQR_line_MHz": 0.385}, "Rh": {"Vzz_1e21_V_per_m2": 1.57, "asymmetry": 0.0}, "Pt1": {"Vzz_1e21_V_per_m2": 3.57, "asymmetry": 0.0}, "Pt2": {"Vzz_1e21_V_per_m2": -0.94, "asymmetry": 0.09}, "Bi1": {"Vzz_1e21_V_per_m2": -28.0, "asymmetry": 0.0, "Vzz_axis": "along c", "isotope": "209Bi", "quadrupole_coupling_size_MHz": 285, "highest_NQR_line_MHz": 47.6}, "Bi2": {"Vzz_1e21_V_per_m2": -27.6, "asymmetry": 0.0, "Vzz_axis": "along c", "isotope": "209Bi", "quadrupole_coupling_size_MHz": 282, "highest_NQR_line_MHz": 47.0}, "Bi3": {"Vzz_1e21_V_per_m2": -10.3, "asymmetry": 0.52, "Vzz_axis": "at right angles to c", "isotope": "209Bi", "quadrupole_coupling_size_MHz": 105, "highest_NQR_line_MHz": 17.2}}}, "structure": {"cell": {"a": 4.817, "c": 10.756}, "sites": [["Sr", "2g", 0, 0.5, 0.2376], ["Rh", "1a", 0, 0, 0], ["Pt", "1b", 0.5, 0.5, 0], ["Pt", "2g", 0, 0.5, 0.6295], ["Bi", "1c", 0.5, 0.5, 0.5], ["Bi", "1d", 0, 0, 0.5], ["Bi", "2g", 0, 0.5, 0.8796]], "relaxed_in": "r²SCAN+rVV10", "starting_structure": "a calculated one from the Alexandria database"}, "ground_state": {"method": "r²SCAN+rVV10", "program": "dft", "energy_above_hull_meV_per_atom": 72, "magnetic_order": "none"}, "notes_on_the_results": {"notes": ["The gradients are for atoms at rest. Vzz is the tensor's principal value of largest size. A coupling is the size of eQVzz/h, for the isotope's tabulated quadrupole moment Q (Stone, IAEA, INDC(NDS)-0833, 2021, and for Bi arXiv:2503.19488). A site's number counts its element's sites in the structure's order.", "By Löwdin's projections in the DFT code, Bi1's p orbital along the axis of Vzz holds 1.21 electrons, and the two across it 1.02 each on average; Bi2's p orbital along the axis of Vzz holds 1.21 electrons, and the two across it 1.03 each on average; Bi3's p orbital along the axis of Vzz holds 1.13 electrons, and the two across it 1.12 each on average. These counts move charge from anions to cations, so they compare only between sites with like neighbours, and to about 0.03 electron. In our tests an imbalance of under 0.2 electron followed the gradient poorly.", "The gradient at Pt1 and Pt2 is what is left of large parts that cancel.", "At Sr, Rh, Pt1 and Pt2, a coarser mesh of k-points may change the gradient by up to a quarter, or by 0.04 × 10²¹ V/m² where it is small.", "We haven't compared a gradient at Pt1 and Pt2 with measurement, so the known error doesn't cover it."]}, "run_times": {"this_property": ["r²SCAN+rVV10 single point with electric field gradients (10 atoms, 1,620 k-points): 3.0 min on 4 vCPUs (Intel Xeon).", "r²SCAN+rVV10 single point with electric field gradients on a coarser k-mesh as a check (10 atoms, 726 k-points): 81 s on 4 vCPUs (Intel Xeon).", "r²SCAN+rVV10 single point (10 atoms, 384 k-points): 88 s on 4 vCPUs (Intel Xeon).", "Together these used 23 vCPU-minutes."]}}